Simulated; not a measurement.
{"formula": "FeSe2", "space_group": "Pnnm", "property": "point defect", "of": {"defect": "N on Se's site"}, "method": {"name": "r²SCAN supercell at one k-point, searched from several starting structures in PBEsol, corrected for its size, and set against HSE06's band edges", "program": "VASP 6.6.1, with our DFT code for the band edges and the permittivity, and pydefect 0.10.1 for the correction", "known_error": "Twenty-four acceptors' levels were 0.26 eV from measured ones on average, and mostly too deep; formation energies were 0.5 eV off for Schottky and Frenkel pairs, nearly all in halides, and a like calculation of neutral oxygen vacancies was 0.8 eV off."}, "notes": ["Charges from +3 to −1 were calculated, in a supercell of 48 atoms whose images lie 9.6 Å apart. There, at one mean-value k-point, away from Γ, VASP relaxed 18 defect structures with PBEsol, and then, with r²SCAN, the best at each charge that the defect held. A relaxation stops, often at its first step in the second functional, once it is predicted to gain under 4 meV more in the first or 8 meV in the second, and that gain is counted. One that runs out of steps may have up to 50 meV left. The size correction (after Kumagai and Oba) uses a static permittivity of 18 to 27 by axis.", "N₂ is taken as no richer than at 1000 K and 1 bar, and all else is at 0 K.", "Only the nearest neighbours are listed, so longer bonds may be left out. HSE06 may make the gap of a non-magnetic compound of Fe far too wide, as it does pyrite's by over 1 eV, so levels may lie nearer one edge or both than is given. The edges' error also passes into the formation energies of charged states, and of those with a shallow or localised carrier."], "caution": "Some of these results are doubtful; see the notes after them.", "values": {"host_band_gap_eV": 1.59, "stable_charges": [1, 0, -1], "further_charges_may_be_stable": true, "transition_levels": [{"charges": "+1/0", "above_valence_band_eV": 0.67, "below_conduction_band_eV": 0.92}, {"charges": "0/-1", "above_valence_band_eV": 0.94, "below_conduction_band_eV": 0.65}], "formation_energy_with_fermi_level_at_valence_band_top_eV": {"+1": 3.57, "0": 4.24, "-1": 5.18}, "formation_energy_with_fermi_level_in_mid_gap_eV": 4.24, "growth_for_these_energies": {"favours_the_defect": "most", "chemical_potentials_from_elements_at_0_K_eV": {"N": -1.03, "Se": 0.0}, "in_equilibrium_with": ["the phases into which the crystal would decompose, in its place", "N₂ gas at 1000 K and 1 bar", "elemental Se"]}, "unpaired_electrons": {"+1": 0, "0": 1, "-1": 0}, "capture_of_a_carrier": {"charge_before": -1, "captures": "hole", "zero_phonon_line_eV": 0.94, "relaxation_energy_eV": 0.26, "mean_phonon_energy_meV": 22, "huang_rhys_factor": 11.7, "classical_barrier_to_nonradiative_capture_eV": 0.44, "emission_peak_if_radiative_eV": 0.68, "emission_width_at_300_K_eV": 0.28}}, "structure": {"cell": {"a": 4.783, "b": 5.759, "c": 3.583}, "sites": [["Fe", "2a", 0, 0, 0], ["Se", "4g", 0.2133, 0.3697, 0]], "relaxed_in": "r²SCAN", "starting_structure": "a measured one from the Crystallography Open Database"}, "ground_state": {"method": "r²SCAN", "program": "our DFT code", "energy_above_hull_meV_per_atom": 21, "magnetic_order": "none"}, "notes_on_the_results": {"notes": ["Aligned by the mean electrostatic potential, HSE06's valence-band top lies 0.50 eV below r²SCAN's, and its conduction-band bottom 0.34 eV above r²SCAN's, whose gap is 0.75 eV with the supercell's settings. Unless it is said below, a deep level stays put while those edges move, so its depth changes by that edge's shift.", "At a charge of −1, it has 1 Se at 2.09 Å and 3 Fe at 2.23 to 2.30 Å, where Se had 3 Fe at 2.37 Å and 1 Se at 2.53 Å. At a charge of 0, with one unpaired electron and 68% of the atoms' spin on two Fe, it has 3 Fe at 1.86 to 1.93 Å, where Se had 3 Fe at 2.37 Å and 1 Se at 2.53 Å (of which 1 Se is now 2.76 Å away), and lies 0.3 Å off the site. At a charge of +1, it has 2 Fe at 1.75 Å and 1 Se at 2.73 Å, where Se had 3 Fe at 2.37 Å and 1 Se at 2.53 Å (of which 1 Fe is now 2.96 Å away), and lies 0.6 Å off the site. At a charge of +2, with one unpaired electron and 74% of the atoms' spin on four Fe and one Se, it has 2 Fe at 1.73 Å, where Se had 3 Fe at 2.37 Å and 1 Se at 2.53 Å (of which 1 Fe is now 2.97 Å away and 1 Se is now 2.94 Å away), and lies 0.6 Å off the site.", "These energies put the crystal 21 meV per atom above its competing phases of other formulas, which is within the functional's error, so it is taken as level with them, which narrows the chemical potentials' range or fixes them.", "At a charge of −1 the defect can capture a hole from the valence-band top, which frees 0.94 eV. The atoms then move, by 5.8 amu^½ Å in mass-weighted distance, and give 0.26 eV to phonons, so the emission peaks at 0.68 eV. By the forces that set off that motion, the phonons' mean energy is 22 meV, and so the Huang–Rhys factor is 12. That makes the band 0.18 eV wide at half its height in the cold, and 0.28 eV at 300 K. The two states' parabolas cross 0.44 eV up, which is the classical barrier to capture without light. Any error in HSE06's gap passes into these energies. Stiff modes rule the phonons' mean energy, so the Huang–Rhys factor is a lower bound. In our tests in GaN, this method's emission peaks were 0.15 to 0.9 eV too low.", "At a charge of +2 the last hole lies on the host, is repelled by the defect, and is bound by less than the valence-band top moves from r²SCAN to HSE06, so that charge isn't counted. Whether a charge more positive than +1 is stable isn't known, since that turns on an energy that this method can't give.", "These numbers aren't settled, and are only for information. With the Fermi level at the valence-band top, the formation energy came out at 4.41 eV at a charge of +3 and 3.23 eV at +2. Counted from the valence-band top, the runs put the level (+2/+1) at 0.34 eV.", "The remaining notes are on the crystal's structure and ground state.", "At its size, the gap in r²SCAN is typically 20 to 40% too narrow, by our tests, and can be under half the real one."]}, "run_times": {"this_property": ["Our DFT code, r²SCAN single point (6 atoms, 90 k-points): 5 s on 4 vCPUs (AMD EPYC).", "Our DFT code, HSE06 single point with band energies (6 atoms, 192 k-points, bands at 8 k-points): 1.9 min on 16 vCPUs (AMD EPYC).", "Our DFT code, r²SCAN single point with band energies (6 atoms, 250 k-points, bands at 4 k-points): 8 s on 4 vCPUs (AMD EPYC).", "Our DFT code, r²SCAN DFPT Γ-point phonons, permittivity and Born charges with their ground state (6 atoms, 240 k-points, further k-points of its own for the field's response): 24 s on 16 vCPUs (AMD EPYC).", "pydefect, finite-size charge corrections, 21 runs: 1 to 3 s each on 4 vCPUs (AMD EPYC), summing to 42 s.", "Its runs, timed or not, include those on the perfect crystal, and any on an element, but not those behind its hull of competing phases."]}}